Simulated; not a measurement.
{"formula": "Sc4Cu3Au", "space_group": "Pmmm", "property": "Bader charges", "method": {"name": "r²SCAN, with Bader's analysis of the density", "program": "our DFT code", "known_error": "In our tests on over 100 crystals, our DFT code's and VASP's mean charges of an element differed by 0.01 e in the median, and by about 0.3 e at most, in perchlorates, where our DFT code's match a calculation with all the electrons."}, "notes": ["Sites are numbered by element in the order of the structure's list, and are given only where an element's atoms differ by 0.05 e or more.", "A Bader charge is not an oxidation state: in a salt it's usually smaller, and in an alloy it also counts how the atoms share the space.", "Our own script averages the atoms' charges, and gives any maximum of the density on a bond between two like atoms of a non-metal or metalloid to those atoms.", "Electrons between the atoms, as in an electride, count as an atom's unless the density has a maximum there.", "The values leave out spin–orbit coupling."], "structure": {"cell": {"a": 3.301, "b": 4.628, "c": 9.224}, "sites": [["Sc", "1a", 0, 0, 0], ["Sc", "1c", 0, 0, 0.5], ["Sc", "2r", 0, 0.5, 0.2417], ["Cu", "1f", 0.5, 0.5, 0], ["Cu", "2s", 0.5, 0, 0.2463], ["Au", "1h", 0.5, 0.5, 0.5]], "relaxed_in": "r²SCAN", "starting_structure": "a calculated one from the Alexandria database"}, "values": {"mean_charges_e": {"Sc": 1.54, "Cu": -1.42, "Au": -1.88}, "charges_of_unlike_sites_e": {"Sc1": 1.5, "Sc2": 1.58, "Sc3": 1.54, "Cu1": -1.54, "Cu2": -1.36}, "mean_basin_volumes_Å3": {"Sc": 11.5, "Cu": 22.4, "Au": 28.0}}, "ground_state": {"method": "r²SCAN", "program": "our DFT code", "energy_above_hull_meV_per_atom": 12, "magnetic_order": "none"}, "run_times": {"this_property": ["Our DFT code, r²SCAN single point with Bader charges (8 atoms, 616 k-points): 43 s on 4 vCPUs (AMD EPYC)."]}}